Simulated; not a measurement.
{"formula": "Ni5Pt6Sb", "space_group": "Immm", "property": "magnetocrystalline anisotropy and orbital moments", "method": {"name": "r²SCAN with spin–orbit coupling, in the projected form, by second variation, summed by tetrahedra", "program": "dft", "known_error": "On 20 ferromagnetic metals in our tests, given their measured structures and orders, it had the measured easy direction for 16 and the anisotropy constant within a factor of two for 10, but another order can reverse its sign. r²SCAN has no unique form for spins that can tilt. On 60 random magnets with small cells, in the DFT code but with smearing, older PAW data and coarser k-meshes, the spin–orbit part in its multicollinear form, which we trust less, differed from the projected form's by a median of 21%, and had the other sign for 6. In the projected form, second variation came within 10% of self-consistent runs for 56 of the 58 of those that had both."}, "notes": ["The anisotropy field is 2K/M, the magnetic hardness is √(K/μ₀M²), and the bound on the energy product is for a coercivity as large as that field.", "With so heavy an element, second variation can be a third off a self-consistent result.", "The anisotropy is for 0 K, and includes the dipolar energy. We haven't tested the orbital moments against measurements.", "An element's sites are numbered as they come in the structure.", "The remaining notes are on the crystal's structure and ground state.", "r²SCAN can give a metal moments that are too large, or that the real one lacks, and can choose the wrong order."], "values": {"anisotropy_constant_MJ_per_m3": 1.79, "anisotropy_energy_meV_per_magnetic_atom": 0.37, "easy_axis": "a", "direction_is_clear_of_the_k_point_error": true, "anisotropy_field_T": 11, "magnetic_hardness_parameter": 3.79, "bound_on_the_energy_product_kJ_per_m3": 31, "spin_magnetisation_T": 0.4, "orbital_moments_μB": {"spins along a": {"Ni1": 0.032, "Ni2": 0.008, "Ni3": 0.021, "Pt1": 0.052, "Pt2": 0.057, "Sb": -0.005}, "spins along c": {"Ni1": 0.03, "Ni2": 0.017, "Ni3": 0.014, "Pt1": 0.047, "Pt2": 0.07, "Sb": -0.007}}}, "structure": {"cell": {"a": 3.921, "b": 7.268, "c": 11.708}, "sites": [["Ni", "2a", 0, 0, 0], ["Ni", "4i", 0, 0, 0.3298], ["Ni", "4j", 0.5, 0, 0.1695], ["Pt", "4h", 0, 0.2689, 0.5], ["Pt", "8l", 0, 0.2457, 0.1697], ["Sb", "2d", 0.5, 0, 0.5]], "relaxed_in": "r²SCAN", "starting_structure": "a calculated one from the Alexandria database"}, "ground_state": {"method": "r²SCAN", "program": "dft", "energy_above_hull_meV_per_atom": 41, "magnetic_order": "ferromagnetic"}, "notes_on_the_results": {"notes": ["Spin–orbit coupling is added to the collinear state by second variation. In r²SCAN the spin moments within atomic spheres are Ni1 1.10, Ni2 0.80, Ni3 0.99, Pt1 0.22, Pt2 0.24 μB.", "The easiest direction is a. Spins along c cost 0.372 meV per magnetic atom more, and along b, the hardest, 0.379. The barrier between the first two is K = 1.79 MJ/m³, to within about 0.10 from the k-points and how they are summed.", "In meV per magnetic atom, the energy along c less that along a is made of +0.347 from spin–orbit coupling in second variation with smearing, +0.025 from removing the smearing and +0.001 from the dipolar fields between the atoms (without a sample's shape). Half the change in each element's spin–orbit energy is Ni +0.086, Pt +0.343, Sb −0.034. That splits what two elements cause together equally between them, and would add up to the first part if second order were exact.", "Orbital moments are means over a site's atoms, projected on orthogonalised (Löwdin) atomic orbitals, in second variation, and positive where parallel to the atom's spin.", "The dipolar part is summed over the spin density of the run without spin–orbit coupling. It leaves out each atom's field on itself, taking an atom to be all the points that lie nearest to it.", "In its projected form, r²SCAN sees the spin density only along the direction that is being tested, so a tilt of the spins away from that direction has no exchange field.", "The finest k-mesh has 10,125 points. The directions' energies are summed on it by tetrahedra, which have no smearing but converge more slowly with the k-mesh. The density, the spin and orbital moments and the elements' shares have a Gaussian smearing of 0.1 eV. The PAW data and the cutoff, of 627 eV, are the defaults of the DFT code."]}, "run_times": {"this_property": ["r²SCAN single point (12 atoms, 375 k-points, spin-polarised): 56 s on 8 vCPUs (Intel Xeon).", "NumPy and SciPy, dipolar sum over the spin density: 4 s on 8 vCPUs (Intel Xeon).", "r²SCAN single point with force-theorem magnetic anisotropy, continued from the converged state, 2 runs (12 atoms, 375 k-points, spin-polarised): 7.5 min (3,000-point k-mesh for the non-self-consistent bands) and 15 min (10,125-point k-mesh for the non-self-consistent bands) on 8 vCPUs (Intel Xeon).", "Together these used 3.1 vCPU-hours."]}}